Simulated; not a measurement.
{"formula": "Na2ZnSi2O6", "space_group": "Fdd2", "property": "lattice thermal conductivity", "of": {"temperature_K": 600}, "method": {"name": "the phonons' Boltzmann equation with three-phonon, four-phonon and isotope scattering, and wave-like tunnelling between branches, on forces from r²SCAN", "program": "The DFT code, phono3py 4.13 and FourPhonon 1.3, with our own scripts for the force constants", "known_error": "In our test of r²SCAN near 300 K on 7 crystals with such strongly damped phonons, it was typically a factor of 1.4 from the measured value, and mostly too low."}, "notes": ["The conductivity is a mean over directions, for the perfect lattice as it is at 0 K, whether or not that survives to this temperature.", "The force constants were fitted to the forces in 70 randomly displaced supercells, with Born charges found by perturbation theory with r²SCAN.", "The strongest bonds set the cubic forces' share, which says little of a loosely held atom.", "The carriers' medians are weighted by the heat that each mode carries, and that of the free path needn't be the product of the other two. These medians follow whichever modes still carry the heat, so more scattering can raise them.", "Branches are counted from the lowest at each wavevector.", "The phonons' mesh has 300 wavevectors, and a listed mode's share of the heat is that of all its equivalent wavevectors together. The modes nearest Γ also stand for the longer waves that the mesh misses, so their shares, and those of the lowest frequencies, depend on the mesh. The four-phonon rates are sampled at random, so the lifetime and share of a mode that is scattered mostly that way can be far off.", "Tunnelling between branches is in the conductivity, and is left out of the shares of the heat and of the medians.", "An element's sites are numbered in the order in which the structure lists them.", "Wavevectors q are in the reciprocal axes of the conventional cell.", "The remaining notes are on the crystal's structure and ground state.", "The gap in r²SCAN is typically 20 to 30% too narrow, by our tests."], "caution": "Some of these results are doubtful; see the notes after them.", "structure": {"cell": {"a": 7.11, "b": 21.394, "c": 7.393}, "sites": [["Na", "16b", 0.0178, 0.1726, 0], ["Zn", "8a", 0, 0, 0.0242], ["Si", "16b", 0.0357, 0.1668, 0.548], ["O", "16b", 0.0275, 0.2677, 0.1326], ["O", "16b", 0.0473, 0.4216, 0.6524], ["O", "16b", 0.0963, 0.1184, 0.7143]], "relaxed_in": "r²SCAN", "starting_structure": "a measured one from the Crystallography Open Database"}, "values": {"conductivity_W_per_m_K": 1.7, "conductivity_by_axis_W_per_m_K": {"a": 1.8, "b": 1.5, "c": 1.7}, "isotopically_pure_conductivity_W_per_m_K": 1.7, "conductivity_in_100_nm_grains_W_per_m_K": 1.5, "conductivity_by_axis_within_one_100_nm_grain_W_per_m_K": {"a": 1.7, "b": 1.3, "c": 1.6}, "frequency_below_which_heat_is_carried_in_100_nm_grains_cm-1": {"50%": 62, "90%": 420}, "percent_of_heat_by_the_lowest_three_branches_in_100_nm_grains": 59, "lattice_thermal_diffusivity_mm2_per_s": 0.59, "isochoric_heat_capacity_MJ_per_m3_K": 2.88, "heat_carriers": {"median_free_path_nm": 7.9, "median_speed_km_per_s": 3.0, "median_lifetime_ps": 2.3, "percent_of_heat_capacity_that_carries_half_the_heat": 0.53}, "frequency_below_which_heat_is_carried_cm-1": {"50%": 54, "90%": 385}, "percent_of_heat_by_frequency_cm-1": {"0 to 50": 47, "50 to 100": 25, "100 to 150": 7, "150 to 200": 4, "200 to 250": 2, "250 to 300": 3, "300 to 350": 1, "350 to 400": 2, "400 to 450": 3, "450 to 500": 2, "over 500": 4}, "percent_of_heat_by_branch": {"1": 27, "2": 25, "3": 13, "4": 4, "5": 2, "6": 2, "7 to 66": 26}, "modes_that_carry_the_most_heat": [{"branch": 2, "at": "q = (0, 1/3, 0)", "equivalent_wavevectors": 2, "frequency_cm-1": 21, "speed_km_per_s": 4.1, "lifetime_ps": 35, "percent_of_heat": 6.0}, {"branch": 1, "at": "q = (0, 1/3, 0)", "equivalent_wavevectors": 2, "frequency_cm-1": 20, "speed_km_per_s": 3.8, "lifetime_ps": 39, "percent_of_heat": 5.7}, {"branch": 1, "at": "q = (0, 0, 1/5)", "equivalent_wavevectors": 2, "frequency_cm-1": 33, "speed_km_per_s": 3.5, "lifetime_ps": 14, "percent_of_heat": 3.9}, {"branch": 1, "at": "q = (1/5, 0, 0)", "equivalent_wavevectors": 2, "frequency_cm-1": 36, "speed_km_per_s": 3.6, "lifetime_ps": 11, "percent_of_heat": 3.3}, {"branch": 2, "at": "q = (1/5, 0, 1/5)", "equivalent_wavevectors": 4, "frequency_cm-1": 48, "speed_km_per_s": 3.5, "lifetime_ps": 6.4, "percent_of_heat": 2.7}, {"branch": 3, "at": "q = (0, 1/3, 0)", "equivalent_wavevectors": 2, "frequency_cm-1": 30, "speed_km_per_s": 5.7, "lifetime_ps": 8.2, "percent_of_heat": 2.7}, {"branch": 3, "at": "q = (0, 1/3, 1/5)", "equivalent_wavevectors": 4, "frequency_cm-1": 61, "speed_km_per_s": 5.8, "lifetime_ps": 2.0, "percent_of_heat": 2.4}, {"branch": 1, "at": "q = (0, 1/3, 1/5)", "equivalent_wavevectors": 4, "frequency_cm-1": 29, "speed_km_per_s": 3.0, "lifetime_ps": 7.4, "percent_of_heat": 2.4}], "heat_capacity_weighted_anharmonic_linewidth_percent_of_frequency": 7.3, "cubic_forces_at_classical_thermal_displacements_percent_of_harmonic": 23, "four_phonon_percent_of_heat_carrying_phonons_scattering": 28, "tunnelling_percent_of_conductivity": 46}, "ground_state": {"method": "r²SCAN", "program": "dft", "energy_above_hull_meV_per_atom": 0, "magnetic_order": "none"}, "notes_on_the_results": {"notes": ["The conductivity would be 24% higher without four-phonon scattering, and 2% higher in the relaxation-time approximation.", "Our own correction for the longest sound waves, which phono3py's mesh samples poorly, gives 6% of the conductivity.", "The grains' walls are taken to scatter every phonon. The conductivity in grains includes 0.77 W/(m K) of tunnelling, which was calculated again with the walls' scattering added to the modes' widths. The values by axis within one grain include tunnelling.", "Tunnelling isn't calculated again for the mean values without four-phonon scattering and with one isotope of each element, but is held at 0.77 W/(m K).", "By the fitted force constants, the lowest optical mode at Γ is 78 cm⁻¹, with 66% of its kinetic energy on O (49% on O3 and 15% on O1) and 27% on Na; and the lowest mode of the waves that double the cell, at the zone-boundary point q = (0, 1, 0), is 55 cm⁻¹, with 39% of its kinetic energy on O (20% on O3 and 11% on O2), 22% on Si, 20% on Zn and 19% on Na. A mode can be low because its atoms are heavy, so these shares needn't show which atom is held most loosely.", "At 600 K its phonons are strongly damped. Heat then also shifts their frequencies, which is left out, and can change the value by a third or more.", "A separate calculation of its harmonic spectrum, by frozen waves, found no imaginary mode at its own wavevectors."]}, "run_times": {"this_property": ["Drawing of randomly displaced supercells: 3 s on 4 vCPUs (AMD EPYC).", "r²SCAN single point, 72 runs: from 8 s (110 atoms, 2 k-points) to 31 s (110 atoms, 2×2×2 k-mesh) on 16 vCPUs (AMD EPYC), summing to 19 min.", "r²SCAN single point, 2 runs (88 atoms, 2 k-points): 17 to 18 s each on 4 vCPUs (AMD EPYC).", "r²SCAN DFPT permittivity and Born charges with their ground state (22 atoms, 48 k-points, further k-points of its own for the field's response): 25 s on 4 vCPUs (AMD EPYC 9R45).", "phono3py and FourPhonon, phonon Boltzmann transport with three-phonon scattering and randomly sampled four-phonon processes, after a fit of force constants to given forces (22 atoms, 300 three-phonon q-points): 6.5 min on 16 vCPUs (AMD EPYC).", "Together these used 7.0 vCPU-hours."]}}